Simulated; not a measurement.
{"formula": "Rb2HgCl2F2", "space_group": "I4/mmm", "property": "electric field gradients and quadrupole couplings", "method": {"name": "r²SCAN+rVV10", "program": "dft", "known_error": "These runs use's own PAW data, which differ from the ground state's."}, "notes": ["The gradients are for atoms at rest. Vzz is the tensor's principal value of largest size. A coupling is the size of eQVzz/h, for the isotope's tabulated quadrupole moment Q (Stone, IAEA, INDC(NDS)-0833, 2021).", "Spin–orbit coupling is left out, which can move the gradients at and beside Hg. In our tests it moved some heavy elements' by next to nothing, and Bi's in Bi₂Se₃ by over half.", "We haven't compared a gradient at Hg with measurement, so the known error doesn't cover it.", "The remaining notes are on the crystal's structure and ground state.", "The gap of a halide in r²SCAN+rVV10 is typically 25 to 35% too narrow, by our tests."], "values": {"sites": {"Rb": {"Vzz_1e21_V_per_m2": 1.52, "asymmetry": 0.0, "isotope": "87Rb", "quadrupole_coupling_size_MHz": 4.89, "highest_NQR_line_MHz": 2.45}, "Hg": {"Vzz_1e21_V_per_m2": -16.2, "asymmetry": 0.0, "Vzz_axis": "along c (towards a neighbouring Cl)", "isotope": "201Hg", "quadrupole_coupling_size_MHz": 152, "highest_NQR_line_MHz": 76.0}, "Cl": {"Vzz_1e21_V_per_m2": 12.4, "asymmetry": 0.0, "isotope": "35Cl", "quadrupole_coupling_size_MHz": 24.6, "highest_NQR_line_MHz": 12.3}, "F": {"Vzz_1e21_V_per_m2": 8.64, "asymmetry": 0.18}}}, "structure": {"cell": {"a": 4.705, "c": 15.328}, "sites": [["Rb", "4e", 0, 0, 0.3788], ["Hg", "2a", 0, 0, 0], ["Cl", "4e", 0, 0, 0.1646], ["F", "4c", 0, 0.5, 0]], "relaxed_in": "r²SCAN+rVV10", "starting_structure": "a calculated one, made by putting other elements into a structure from the Materials Project or the Crystallography Open Database and relaxing it with the learned potential PET-OMat"}, "ground_state": {"method": "r²SCAN+rVV10", "program": "dft", "energy_above_hull_meV_per_atom": 0, "magnetic_order": "none"}, "run_times": {"this_property": ["r²SCAN+rVV10 single point with electric field gradients (7 atoms, 243 k-points): 13 s on 4 vCPUs (Intel Xeon)."]}}